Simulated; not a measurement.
{"formula": "TaMoCo4", "space_group": "P-3m1", "property": "relaxed structure and formation energy", "method": {"name": "r²SCAN", "program": "dft", "known_error": "On magnetic metals in our tests, it missed measured formation enthalpies by 0.08 eV per atom and volumes by 2% on average. Its competing phases and elements may have used any of our builds. Put on one zero, their energies agreed within 0.13 meV per atom in nine of ten, but about one magnetic run in fifty ended in another state."}, "notes": ["A learned potential took the relaxation's first steps, and DFT finished it. No distortion of lower symmetry was looked for, except any that an order of spins or orbitals brings, so the crystal may be unstable against one.", "The values with spin–orbit coupling rest on a further run, with no atom moved and the spins started along c. All the others leave it out.", "The hull is built from a list of measured and predicted phases of these elements, in the same method. Most of those were relaxed by a learned potential and then loosely by DFT, which in a few left the potential's cell as it was.", "In our tests the cohesive energies of 22 transition metals missed by 0.4 eV per atom on average, and a compound carries its elements' errors in proportion.", "The states at the Fermi level are averaged over about 0.1 eV.", "A label such as Co1 counts that element's sites, in the structure's order.", "The formation energy is relative to bcc Ta, bcc Mo and ferromagnetic fcc Co (lower in r²SCAN than its usual form).", "Our list of phases has no other structure of this formula, so none was compared.", "The relaxed crystal is itself among the listed phases, one from the Materials Project.", "r²SCAN puts the magnetic metals Cr, Fe and Co too low in energy beside many of their compounds, so one that has been made can seem unstable, most of all where that element is among its competing phases. In our tests, the formation energies of CoSb, Co₂P, Zr₂Co, HfCo₂, FeGe, FeSi and Cr₃Si lay about 0.1 to 0.2 eV per atom above measured ones, but those of Pt's alloys with Cr or Fe (CrPt₃, FePt, FePt₃ and Fe₃Pt) lay about as far below.", "r²SCAN can give a metal moments that are too large, or that the real one lacks, and can choose the wrong order."], "structure": {"cell": {"a": 4.741, "c": 7.757}, "sites": [["Ta", "2d", "1/3", "2/3", 0.0698], ["Mo", "2d", "1/3", "2/3", 0.4505], ["Co", "1a", 0, 0, 0], ["Co", "1b", 0, 0, 0.5], ["Co", "6i", 0.1698, 0.8302, 0.7489]], "relaxed_in": "r²SCAN", "before_relaxation": {"source": "a calculated one from the Alexandria database", "space_group": "P-3m1", "cell": {"a": 4.728, "c": 7.688}, "sites": [["Ta", "2d", "1/3", "2/3", 0.0764], ["Mo", "2d", "1/3", "2/3", 0.4468], ["Co", "1a", 0, 0, 0], ["Co", "1b", 0, 0, 0.5], ["Co", "6i", 0.169, 0.831, 0.7504]]}}, "values": {"formation_energy_eV_per_atom": -0.019, "energy_above_hull_meV_per_atom": 61, "cohesive_energy_eV_per_atom": 5.43, "band_gap_eV": 0.0, "states_at_fermi_level_per_eV_per_atom": 0.97, "unenhanced_sommerfeld_coefficient_mJ_per_K2_per_mol_of_atoms": 2.29, "density_g_per_cm3": 11.28, "volume_Å3_per_atom": 12.58, "magnetic_order": "ferromagnetic", "kind_of_order_is_decided_in_this_method": true, "net_moment_μB_per_formula_unit": 7.18, "formation_energy_with_spin_orbit_eV_per_atom": -0.021, "band_gap_with_spin_orbit_eV": 0.0, "states_at_fermi_level_with_spin_orbit_per_eV_per_atom": 1.03, "dimensions_of_bonding": 3, "is_polar": false, "nearest_neighbours_Å": {"Co–Co": 2.33, "Mo–Co": 2.68, "Ta–Co": 2.76}, "neighbours": {"Ta": "12 Co (6 at 2.76, 3 at 2.79 and 3 at 2.83 Å), 3 Ta at 2.94 Å and 1 Mo at 2.95 Å", "Mo": "12 Co (3 at 2.68, 3 at 2.76 and 6 at 2.83 Å), 3 Mo at 2.84 Å and 1 Ta at 2.95 Å", "Co1": "6 Co at 2.40 Å and 6 Ta at 2.79 Å [icosahedron]", "Co2": "6 Co at 2.38 Å and 6 Mo at 2.76 Å [icosahedron]", "Co3": "6 Co at 2.33 to 2.41 Å, 3 Mo (1 at 2.68 and 2 at 2.83 Å) and 3 Ta (2 at 2.76 and 1 at 2.83 Å) [icosahedron]"}, "lowest_mixture_of_other_formulas": [{"formula": "Co", "share_of_atoms": 0.583}, {"formula": "TaMo2", "space_group": "I4/mmm", "share_of_atoms": 0.25, "formation_energy_eV_per_atom": -0.182, "structure_is_from": "OQMD"}, {"formula": "TaCo", "space_group": "Pm-3m", "share_of_atoms": 0.167, "formation_energy_eV_per_atom": -0.207, "structure_is_from": "the Materials Project"}], "energy_above_that_mixture_meV_per_atom": 61}, "run_times": {"relaxation_and_ground_state": ["The learned potential PET-OMat, first guess at the structure, which DFT may not use (12 atoms): 7 s on 4 vCPUs (Intel Xeon).", "r²SCAN single point, 8 runs (12 atoms): from 14 s (375 k-points, light settings) to 56 s (375 k-points, spin-polarised, light settings) on 4 vCPUs (Intel Xeon), summing to 5.0 min.", "r²SCAN single point, 10 runs (spin-polarised): from 14 s (24 atoms, 36 k-points) to 1.7 min (24 atoms, 288 k-points) on 16 vCPUs, summing to 8.9 min.", "r²SCAN relaxation, 4 runs (spin-polarised): from 27 s (12 atoms, 288 k-points, 4 steps) to 2.1 min (24 atoms, 144 k-points, 9 steps) on 16 vCPUs (Intel Xeon), summing to 5.3 min.", "r²SCAN single point with band energies (12 atoms, 756 k-points, bands at 190 k-points, spin-polarised): 95 s on 16 vCPUs (Intel Xeon).", "r²SCAN single point with density of states (12 atoms, 144 k-points, 1,152-point k-mesh for the density of states, spin-polarised): 46 s on 16 vCPUs (Intel Xeon).", "r²SCAN+SOC single point with density of states (12 atoms, 144 k-points, 1,152-point k-mesh for the density of states): 1.9 min on 16 vCPUs (Intel Xeon).", "Together these used 5.3 vCPU-hours."]}}